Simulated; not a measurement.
{"formula": "Bi2Se3", "space_group": "P2_1/m", "property": "lattice thermal conductivity", "of": {"temperature_K": 300}, "method": {"name": "the phonons' Boltzmann equation with three-phonon, four-phonon and isotope scattering, and wave-like tunnelling between branches, on forces from r²SCAN+rVV10", "program": "The DFT code, phono3py 4.13 and FourPhonon 1.3, with our own scripts for the force constants", "known_error": "In our test of r²SCAN near 300 K on 7 crystals with such strongly damped phonons, it was typically a factor of 1.4 from the measured value, and mostly too low."}, "notes": ["The conductivity is a mean over directions, for the perfect lattice as it is at 0 K, whether or not that survives to this temperature.", "The force constants were fitted to the forces in 142 randomly displaced supercells, with Born charges found by perturbation theory with r²SCAN.", "The strongest bonds set the cubic forces' share, which says little of a loosely held atom.", "The carriers' medians are weighted by the heat that each mode carries, and that of the free path needn't be the product of the other two. These medians follow whichever modes still carry the heat, so more scattering can raise them.", "The carriers' speed along a direction is only its part that way, and the figures that name no direction are of the mean.", "Branches are counted from the lowest at each wavevector.", "The phonons' mesh has 945 wavevectors, and a listed mode's share of the heat is that of all its equivalent wavevectors together. The modes nearest Γ also stand for the longer waves that the mesh misses, so their shares, and those of the lowest frequencies, depend on the mesh.", "Tunnelling between branches is in the conductivity, and is left out of the shares of the heat and of the medians.", "An element's sites are numbered in the order in which the structure lists them.", "Wavevectors q are in the reciprocal axes of the conventional cell.", "The vibrations are calculated without spin–orbit coupling, which can shift them with such heavy atoms.", "The remaining notes are on the crystal's structure and ground state.", "Without spin–orbit coupling, the gap in r²SCAN+rVV10 of a compound of Pb, Bi or Po can be far wider than the real one, as it is in PbTe and Bi₂Te₃.", "With spin–orbit coupling a gap in r²SCAN+rVV10 is usually too narrow, so it needn't be nearer the real one than the gap without."], "caution": "Some of these results are doubtful; see the notes after them.", "values": {"conductivity_W_per_m_K": 1.4, "conductivity_by_axis_W_per_m_K": {"a": 0.82, "b": 2.2, "c": 1.2}, "principal_conductivities_W_per_m_K": [0.68, 1.3, 2.2], "isotopically_pure_conductivity_W_per_m_K": 1.4, "conductivity_in_100_nm_grains_W_per_m_K": 1.0, "conductivity_by_axis_within_one_100_nm_grain_W_per_m_K": {"a": 0.54, "b": 1.7, "c": 0.84}, "frequency_below_which_heat_is_carried_in_100_nm_grains_cm-1": {"50%": 29, "90%": 108}, "percent_of_heat_by_the_lowest_three_branches_in_100_nm_grains": 66, "lattice_thermal_diffusivity_mm2_per_s": 1.1, "isochoric_heat_capacity_MJ_per_m3_K": 1.32, "heat_carriers": {"median_free_path_nm": 30, "median_speed_km_per_s": 1.3, "median_lifetime_ps": 20, "percent_of_heat_capacity_that_carries_half_the_heat": 1.0}, "heat_carriers_along_the_best_direction": {"median_speed_km_per_s": 1.2, "median_lifetime_ps": 18, "percent_of_heat_capacity_that_carries_half_the_heat": 0.96}, "heat_carriers_along_the_worst_direction": {"median_speed_km_per_s": 0.86, "median_lifetime_ps": 55, "percent_of_heat_capacity_that_carries_half_the_heat": 0.14}, "frequency_below_which_heat_is_carried_cm-1": {"50%": 23, "90%": 90}, "percent_of_heat_by_frequency_cm-1": {"0 to 20": 42, "20 to 40": 35, "40 to 60": 7, "60 to 80": 5, "80 to 100": 3, "100 to 120": 5, "over 120": 4}, "percent_of_heat_by_branch": {"1": 31, "2": 23, "3": 22, "4": 2, "5": 2, "6": 1, "7 to 30": 19}, "modes_that_carry_the_most_heat": [{"branch": 1, "at": "q = (0, 1/15, 0)", "equivalent_wavevectors": 2, "frequency_cm-1": 8, "speed_km_per_s": 1.5, "lifetime_ps": 250, "percent_of_heat": 2.5}, {"branch": 3, "at": "q = (0, 1/15, 0)", "equivalent_wavevectors": 2, "frequency_cm-1": 17, "speed_km_per_s": 3.0, "lifetime_ps": 54, "percent_of_heat": 2.3}, {"branch": 3, "at": "q = (1/9, 1/15, 0)", "equivalent_wavevectors": 4, "frequency_cm-1": 19, "speed_km_per_s": 2.7, "lifetime_ps": 42, "percent_of_heat": 2.3}, {"branch": 3, "at": "q = (1/9, 0, 0)", "equivalent_wavevectors": 2, "frequency_cm-1": 11, "speed_km_per_s": 2.3, "lifetime_ps": 94, "percent_of_heat": 2.2}, {"branch": 1, "at": "q = (1/9, 0, 0)", "equivalent_wavevectors": 2, "frequency_cm-1": 7, "speed_km_per_s": 1.2, "lifetime_ps": 290, "percent_of_heat": 1.9}, {"branch": 3, "at": "q = (0, 0, 1/7)", "equivalent_wavevectors": 2, "frequency_cm-1": 13, "speed_km_per_s": 2.8, "lifetime_ps": 60, "percent_of_heat": 1.8}, {"branch": 1, "at": "q = (0, 1/15, 1/7)", "equivalent_wavevectors": 4, "frequency_cm-1": 10, "speed_km_per_s": 1.5, "lifetime_ps": 100, "percent_of_heat": 1.7}, {"branch": 3, "at": "q = (0, 1/15, 1/7)", "equivalent_wavevectors": 4, "frequency_cm-1": 21, "speed_km_per_s": 2.9, "lifetime_ps": 22, "percent_of_heat": 1.4}], "heat_capacity_weighted_anharmonic_linewidth_percent_of_frequency": 4.3, "cubic_forces_at_classical_thermal_displacements_percent_of_harmonic": 20, "four_phonon_percent_of_heat_carrying_phonons_scattering": 8, "tunnelling_percent_of_conductivity": 13}, "measured": ["Measured on Bi2Se3 (R-3m): thermal conductivity 2.4 W/(m K) (298 K).", "Measured on Bi2Se3 (R-3m): thermal conductivity 1.63 W/(m K) (roughly, in the basal plane, the lattice's part, at room temperature, on a bulk sample).", "Measured on Bi2Se3 (R-3m): thermal conductivity 0.024 W/(cm K) (298 K, lattice part).", "Measured on Bi2Se3 (R-3m): thermal conductivity 2.39 W/(m K) (in the basal plane, 300 K, less the electrons' part, lattice part).", "Measured on Bi2Se3 (tetradymite, R-3m): thermal conductivity 2.4 W/(m K) (300 K).", "Measured on Bi2Se3 (R-3m): thermal conductivity 1.8 W/(m K) (300 K, less the electrons' part).", "Measured on Bi2Se3 (R-3m): thermal conductivity 1.74 W/(m K) (in the basal plane, 300 K, less the electrons' part, lattice part)."], "structure": {"cell": {"a": 7.2, "b": 4.139, "c": 10.261, "beta": 88.39}, "sites": [["Bi", "2e", 0.0953, 0.25, 0.1455], ["Bi", "2e", 0.747, 0.25, 0.5175], ["Se", "2e", 0.0756, 0.25, 0.6666], ["Se", "2e", 0.4246, 0.25, 0.329], ["Se", "2e", 0.752, 0.25, 0.0148]], "relaxed_in": "r²SCAN+rVV10", "starting_structure": "a calculated one from the Alexandria database"}, "ground_state": {"method": "r²SCAN+rVV10", "program": "dft", "energy_above_hull_meV_per_atom": 13, "magnetic_order": "none"}, "notes_on_the_results": {"notes": ["The direction of the lowest principal value lies 27° from the normal to b and c.", "The conductivity would be 8% higher without four-phonon scattering, and 1% lower in the relaxation-time approximation.", "Our own correction for the longest sound waves, which phono3py's mesh samples poorly, gives 11% of the conductivity.", "The grains' walls are taken to scatter every phonon. The conductivity in grains includes 0.18 W/(m K) of tunnelling, which was calculated again with the walls' scattering added to the modes' widths. The values by axis within one grain include tunnelling.", "Tunnelling isn't calculated again for the mean values without four-phonon scattering and with one isotope of each element, but is held at 0.18 W/(m K).", "By the fitted force constants, the lowest optical mode at Γ is 38 cm⁻¹, with 76% of its kinetic energy on Bi (51% on Bi1 and 25% on Bi2) and 24% on Se (14% on Se3); and the lowest mode of the waves that double the cell, at q = (1/2, 0, 1/2), is 16 cm⁻¹, with 63% of its kinetic energy on Bi (42% on Bi1 and 20% on Bi2) and 37% on Se (17% on Se3 and 13% on Se2). Under 40 cm⁻¹ the fit can be off by tens of cm⁻¹, and can hide a weak instability. A mode can be low because its atoms are heavy, so these shares needn't show which atom is held most loosely.", "At 300 K its phonons are strongly damped. Heat then also shifts their frequencies, which is left out, and can change the value by a third or more.", "A separate calculation of its harmonic spectrum, by frozen waves, found no imaginary mode at its own wavevectors.", "The remaining notes are on the crystal's structure and ground state.", "The crystal lies 13 meV per atom above another structure of this formula, a measured one (COD 9011965) in space group R-3m."]}, "run_times": {"this_property": ["Drawing of randomly displaced supercells: 2 s on 4 vCPUs (Intel Xeon).", "r²SCAN+rVV10 single point, 146 runs: from 8 s (30 atoms, 8 k-points) to 65 s (50 atoms, 24 k-points) on 16 vCPUs (AMD EPYC), summing to 43 min.", "r²SCAN DFPT permittivity and Born charges with their ground state (10 atoms, 72 k-points, 320-point k-mesh for the density and further k-points of its own for the field's response): 1.8 min on 16 vCPUs (AMD EPYC).", "phono3py and FourPhonon, phonon Boltzmann transport with three-phonon scattering and randomly sampled four-phonon processes, after a fit of force constants to given forces (10 atoms, 945 three-phonon q-points): 6.3 min on 16 vCPUs (AMD EPYC).", "Together these used 14 vCPU-hours."]}}